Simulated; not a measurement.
{"formula": "Pb2Ni(PO4)2", "space_group": "P2_1/c", "property": "a calculation that gave no result", "of": {"calculation": "magnetocrystalline anisotropy", "settings": {"functional": "r2SCAN", "self-consistent": false}}, "method": {"name": "magnetocrystalline anisotropy, for the crystal as relaxed in r²SCAN+U (U = 2.4 eV on Ni)", "program": "dft"}, "notes": ["The remaining notes are on the crystal's structure and ground state.", "In our tests on oxides of divalent Mn or Ni, the gap in r²SCAN with a U was mostly too narrow, by up to 1.8 eV.", "With spin–orbit coupling a gap in r²SCAN+U is usually too narrow, so it needn't be nearer the real one than the gap without.", "r²SCAN+U can choose the wrong magnetic order, or give one to a crystal that really has none."], "caution": "The crystal's structure or ground state is in some doubt; see the notes after the results.", "structure": {"cell": {"a": 5.295, "b": 15.493, "c": 8.464, "beta": 90.13}, "sites": [["Pb", "4e", 0.2357, 0.2366, 0.3183], ["Pb", "4e", 0.2503, 0.0074, 0.6764], ["Ni", "4e", 0.2846, 0.6353, 0.5202], ["P", "4e", 0.2409, 0.6653, 0.9051], ["P", "4e", 0.2564, 0.074, 0.0766], ["O", "4e", 0.0076, 0.1537, 0.5011], ["O", "4e", 0.0406, 0.1379, 0.1173], ["O", "4e", 0.1664, 0.6821, 0.7309], ["O", "4e", 0.1788, 0.5183, 0.6031], ["O", "4e", 0.3487, 0.0962, 0.9063], ["O", "4e", 0.4009, 0.7417, 0.9655], ["O", "4e", 0.3956, 0.5812, 0.925], ["O", "4e", 0.4897, 0.0968, 0.1831]], "relaxed_in": "r²SCAN+U (U = 2.4 eV on Ni)", "starting_structure": "a measured one from the Crystallography Open Database"}, "ground_state": {"method": "r²SCAN+U", "program": "dft", "energy_above_hull_meV_per_atom": 0, "magnetic_order": "antiferromagnetic"}, "notes_on_the_results": {"notes": ["The anisotropy is not settled, since the spins' response to spin–orbit coupling comes out unstable. An unstable response may be the method's fault, or the calculated collinear order may be no minimum.", "The remaining notes are on the crystal's structure and ground state.", "The ground state's band edges weren't searched for again with spin–orbit coupling, so its gap with that may be too wide."]}, "run_times": {"this_calculation": ["r²SCAN single point with force-theorem magnetic anisotropy, stopped by an error, 2 runs (104 atoms, 8 k-points, spin-polarised): 12 to 15 min each on 16 vCPUs (AMD EPYC).", "r²SCAN single point with force-theorem magnetic anisotropy, stopped by an error (104 atoms, 8 k-points, spin-polarised): 13 min on 32 vCPUs (AMD EPYC).", "Together these used 14 vCPU-hours."]}}